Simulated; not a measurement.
{"formula": "AgCu2F6", "space_group": "C2/m", "property": "band gap", "method": {"name": "HSE06, without phonons or spin–orbit coupling", "program": "dft", "known_error": "In our tests on 44 magnetic insulators of 3d metals, HSE06 missed the measured gap, mostly an edge of absorption, by 0.7 eV on average, and was usually too wide."}, "notes": ["HSE06 can hold up moments and open a false gap in a compound of more than divalent copper that is really a metal.", "The remaining notes are on the crystal's structure and ground state.", "Without a U, r²SCAN can turn an insulating oxide or halide with moments into a metal.", "r²SCAN can give a metal moments that are too large, or that the real one lacks, and can choose the wrong order."], "structure": {"cell": {"a": 5.452, "b": 8.634, "c": 4.875, "beta": 90.06}, "sites": [["Ag", "2a", 0, 0, 0], ["Cu", "4h", 0, 0.3314, 0.5], ["F", "4i", 0.3747, 0, 0.7178], ["F", "8j", 0.165, 0.1788, 0.2842]], "relaxed_in": "r²SCAN", "starting_structure": "a calculated one from the Alexandria database"}, "values": {"band_gap_eV": 0.58, "gap_type": "direct", "valence_top_at": "Γ", "conduction_bottom_at": "Γ", "least_direct_gap_eV": 0.58}, "ground_state": {"method": "r²SCAN", "program": "dft", "energy_above_hull_meV_per_atom": 15, "band_gap_eV": 0.0, "magnetic_order": "ferromagnetic"}, "notes_on_the_results": {"notes": ["Both edges belong to the minority spin.", "The structure was relaxed as a metal's, since r²SCAN leaves it no gap.", "The remaining notes are on the crystal's structure and ground state.", "The crystal's relaxation began in space group P-31m with 9 atoms in the primitive cell, and didn't keep that symmetry."]}, "run_times": {"this_property": ["HSE06 single point with band energies, 2 runs (9 atoms, 160 k-points, spin-polarised): 49 s (bands at 5 k-points) and 50 s (bands at 11 k-points) on 16 vCPUs.", "PBEsol+U single point, 2 runs (9 atoms, 3×3×3 k-mesh, spin-polarised): 6 to 7 s each on 4 vCPUs (AMD EPYC).", "PBEsol+U search for the lowest filling of the orbitals (9 atoms, 3×3×3 k-mesh, spin-polarised, light settings): 52 s on 4 vCPUs (AMD EPYC).", "HSE06 single point with band energies (9 atoms, 160 k-points, bands at 11 k-points, spin-polarised): 7.2 min on 16 vCPUs (AMD EPYC).", "Together these used 2.4 vCPU-hours."]}}